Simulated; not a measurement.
{"formula": "LaZrSn", "space_group": "I4/mmm", "property": "orbital make-up of the electronic states", "method": {"name": "r²SCAN, with Löwdin's projections of the states", "program": "our DFT code", "known_error": "In our tests on 61 crystals, our DFT code and VASP agreed within 0.05 eV on a centre and 1 point on a share nine times in ten, but another choice of orbitals often changes a share by 10 to 60% of itself, and typically moves a centre by 0.1 eV, or by 0.3 for an early metal's d and 0.7 for a metal's p."}, "notes": ["Our DFT code projects the states on free atoms' orbitals, made orthogonal by Löwdin's method, and our own script averages over energy, so counts and shares are approximate.", "A shell's centre is the mean energy of the middle 80% of its filled states, over all its element's atoms, and its marks are the means around their 10% and 90% points. Its count includes its share of the bonds, so a formally empty shell has one too.", "Energies are from the Fermi level, and states are counted down to −12 eV, or −17 for La 5d, Zr 4d, Sn 5s and Sn 5p. A shell may have gaps between its marks, so its centre is a mean and needn't be a level. Weight in a distant band can pull a mark far out, and the centre too.", "Densities of states are of both spins, and are converged to about 5%, except beside narrow peaks and in dips. Those at the Fermi level are averaged over about 0.1 eV, so beside a steep edge they take in its tail.", "The rest of the states lies in shells that aren't named, such as most elements' outer s, or in no orbital, as between the atoms. Most metals' empty p shells aren't projected on, so their neighbours' counts and shares take in part of that weight.", "The d shell of La is wide enough to take in part of the neighbours' states, so its weight in the filled states and at the Fermi level can be too high.", "The f shell of La is empty in the free atom, so its count is mixed in from other states, and its weight in the filled states and at the Fermi level depends much on the projection.", "These states are calculated without spin–orbit coupling, which would split Sn 5p.", "The remaining notes are on the crystal's structure and ground state.", "r²SCAN can give a metal moments that are too large, or that the real one lacks, and can choose the wrong order."], "values": {"filled_shells": {"La 5d": {"electrons_per_atom": 2.1, "centre_eV": -1.46, "lower_mark_eV": -5.0, "upper_mark_eV": -0.3}, "La 4f": {"electrons_per_atom": 0.1, "centre_eV": -1.16, "lower_mark_eV": -3.4, "upper_mark_eV": -0.2}, "Zr 4d": {"electrons_per_atom": 2.9, "centre_eV": -1.46, "lower_mark_eV": -3.9, "upper_mark_eV": -0.4}, "Sn 5s": {"electrons_per_atom": 1.3, "centre_eV": -7.28, "lower_mark_eV": -7.8, "upper_mark_eV": -5.8}, "Sn 5p": {"electrons_per_atom": 3.1, "centre_eV": -1.92, "lower_mark_eV": -3.2, "upper_mark_eV": -0.8}}, "states_at_the_fermi_level_per_eV_per_atom": 0.46, "mean_states_per_eV_per_atom_in_ranges_from_the_fermi_level": {"−1.5 to 0 eV": 0.9, "−0.3 to 0 eV": 0.57, "0 to 0.3 eV": 0.51, "0 to 1.5 eV": 0.83}, "shares_at_the_fermi_level_percent": {"Zr 4d": 50, "La 5d": 33, "Sn 5p": 7, "La 4f": 3, "the rest": 7}, "states_at_the_fermi_level_per_eV_per_atom_of_its_element": {"La 5d": 0.46, "La 4f": 0.039, "Zr 4d": 0.69, "Sn 5s": 0.004, "Sn 5p": 0.094}}, "structure": {"cell": {"a": 4.497, "c": 17.444}, "sites": [["La", "4e", 0, 0, 0.1766], ["Zr", "4c", 0, 0.5, 0], ["Sn", "4e", 0, 0, 0.3784]], "relaxed_in": "r²SCAN", "starting_structure": "a calculated one from the Alexandria database"}, "ground_state": {"method": "r²SCAN", "program": "our DFT code", "energy_above_hull_meV_per_atom": 12, "magnetic_order": "ferromagnetic"}, "notes_on_the_results": {"notes": ["Within 1.5 eV of the Fermi level the density of states, per eV and atom and averaged over about 0.1 eV, is highest (1.66) at the lower end of that range. Within 1.5 eV of the Fermi level it is lowest (0.46) at the Fermi level."]}, "run_times": {"this_property": ["Our DFT code, r²SCAN single point with density of states (6 atoms, 8×8×8 k-mesh, 15×15×15 k-mesh for the density of states, spin-polarised): 39 s on 16 vCPUs (AMD EPYC)."]}}